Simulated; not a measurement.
{"formula": "NaCaBiCl6", "space_group": "P-31c", "property": "refractive index and optical absorption", "method": {"name": "r²SCAN with spin–orbit coupling, by independent particles, with the shift that would give HSE06's gap without the coupling, and without excitons, local fields or phonons", "program": "dft", "known_error": "In our tests it missed 15 measured gaps of compounds of Tl, Pb or Bi by 0.4 eV on average, mostly too low, and eight refractive indices were 4% too high."}, "notes": ["Each transition is smeared by 0.1 eV, which limits how well an onset is placed.", "The remaining notes are on the crystal's structure and ground state.", "Without spin–orbit coupling, the gap in r²SCAN+rVV10 of a compound of Pb, Bi or Po can be far wider than the real one, as it is in PbTe and Bi₂Te₃.", "With spin–orbit coupling a gap in r²SCAN+rVV10 is usually too narrow, so it needn't be nearer the real one than the gap without."], "values": {"refractive_index_at_long_wavelengths": 1.88, "electronic_permittivity": 3.54, "refractive_index_at_589_nm": 1.95, "refractive_index_at_589_nm_by_polarisation": {"across c": 1.97, "along c": 1.92}, "birefringence_at_long_wavelengths": 0.043, "birefringence_at_589_nm": 0.048, "abbe_number": 17, "onset_of_direct_absorption_at_1_per_μm_eV": 4.04, "onset_above_band_gap_eV": 0.02, "onset_of_direct_absorption_at_10_per_μm_eV": 4.04, "direct_absorption_at_589_nm_per_μm": 0, "efficiency_of_an_ideal_solar_cell_0.5_μm_thick_by_direct_absorption_percent": 0.0}, "structure": {"cell": {"a": 6.937, "c": 11.981}, "sites": [["Na", "2b", 0, 0, 0], ["Ca", "2c", "1/3", "2/3", 0.25], ["Bi", "2d", "2/3", "1/3", 0.25], ["Cl", "12i", 0.0006, 0.3448, 0.6251]], "relaxed_in": "r²SCAN+rVV10", "starting_structure": "a calculated one from the Alexandria database"}, "ground_state": {"method": "r²SCAN+rVV10", "program": "dft", "energy_above_hull_meV_per_atom": 8, "magnetic_order": "none"}, "notes_on_the_results": {"notes": ["Every transition is moved up by 0.54 eV, which without the coupling would make the least direct gap 5.14 eV, as in HSE06. The coupling narrows r²SCAN's least direct gap by 1.09 eV, to 3.50 eV, which the shift makes 4.04 eV. It narrows r²SCAN's band gap by 1.07 eV, and the same change turns the 5.10 eV in HSE06 into 4.02 eV.", "Up to 11 eV, the mean ε₂, smoothed by 0.1 eV, has 5 peaks, of which the lowest in energy and the most prominent are 4.3 at 5.3 eV, 4.8 at 6.0 eV, 6.1 at 7.2 eV and 3.2 at 10.0 eV.", "Without the coupling, by the same functional and shift, absorption would reach 1 per μm at 5.14 eV, which is 0.04 eV above its band gap of 5.10 eV; the index at 589 nm would be 1.90; the Abbe number would be 23.9; a film's efficiency would be 0.0%."]}, "run_times": {"this_property": ["r²SCAN single point, 2 runs (18 atoms): 15 s (32 k-points) and 22 s (81 k-points) on 4 vCPUs (Intel Xeon).", "r²SCAN single point with band energies, 2 runs (18 atoms, 32 k-points): 13 s (bands at 21 k-points) and 17 s (bands at 25 k-points) on 16 vCPUs (Intel Xeon).", "HSE06 single point with band energies (18 atoms, 12 k-points, bands at 4 k-points): 45 s on 16 vCPUs (Intel Xeon).", "r²SCAN+SOC single point with band energies (18 atoms, 32 k-points, with a search for the band edges over many further k-points): 23 s on 16 vCPUs (Intel Xeon).", "r²SCAN+SOC single point with independent-particle optics (18 atoms, 48 k-points, 1,296-point k-mesh for the optics, 350 bands): 22 min on 16 vCPUs (Intel Xeon).", "r²SCAN single point with independent-particle optics (18 atoms, 48 k-points, 1,296-point k-mesh for the optics, 175 bands): 48 s on 16 vCPUs (Intel Xeon).", "r²SCAN single point with independent-particle optics (18 atoms, 48 k-points, 175 bands, k·p interpolation between the k-points): 49 s on 4 vCPUs (AMD EPYC).", "Together these used 6.7 vCPU-hours."]}}